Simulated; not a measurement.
{"formula": "Li3Ce2MnS6", "space_group": "C2/m", "property": "Bader charges", "method": {"name": "r²SCAN, with Bader's analysis of the density", "program": "our DFT code", "known_error": "In our tests on over 100 crystals, our DFT code's and VASP's mean charges of an element differed by 0.01 e in the median, and by about 0.3 e at most, in perchlorates, where our DFT code's match a calculation with all the electrons."}, "notes": ["A Bader charge is not an oxidation state: in a salt it's usually smaller, and in an alloy it also counts how the atoms share the space.", "Our own script averages the atoms' charges, and gives any maximum of the density on a bond between two like atoms of a non-metal or metalloid to those atoms.", "Electrons between the atoms, as in an electride, count as an atom's unless the density has a maximum there.", "The remaining notes are on the crystal's structure and ground state.", "r²SCAN leaves the 4f electron of trivalent Ce at the Fermi level, which can make an insulator a metal. A partly filled 4f shell has several states in r²SCAN, and a calculation can end in one that is up to 0.1 eV per atom above the lowest.", "Without a U, r²SCAN can turn an insulating sulfide or selenide with moments into a metal, as r²SCAN did GaV₄S₈ in our tests, though most such metals had no gap in HSE06 either.", "r²SCAN can give a metal moments that are too large, or that the real one lacks, and can choose the wrong order."], "caution": "The crystal's structure or ground state is in some doubt; see the notes after the results.", "structure": {"cell": {"a": 6.769, "b": 11.734, "c": 6.546, "beta": 109.82}, "sites": [["Li", "2a", 0, 0, 0], ["Li", "4g", 0, 0.3434, 0], ["Ce", "4h", 0, 0.1676, 0.5], ["Mn", "2d", 0, 0.5, 0.5], ["S", "4i", 0.2605, 0, 0.7479], ["S", "8j", 0.2425, 0.3401, 0.7497]], "relaxed_in": "r²SCAN", "starting_structure": "a calculated one from the Alexandria database"}, "values": {"mean_charges_e": {"Li": 0.91, "Ce": 1.93, "Mn": 1.29, "S": -1.31}, "mean_basin_volumes_Å3": {"Li": 3.9, "Ce": 18.6, "Mn": 12.1, "S": 30.6}}, "ground_state": {"method": "r²SCAN", "program": "our DFT code", "energy_above_hull_meV_per_atom": 36, "magnetic_order": "ferromagnetic", "kind_of_order_is_decided_in_this_method": false}, "notes_on_the_results": {"notes": ["The remaining notes are on the crystal's structure and ground state.", "The magnetic order is undecided, since an order that lay near or below parallel spins in rougher runs has no final run on this structure.", "The ground state's Fermi level lies less than 0.1 eV above a gap of about 0.4 eV, with 1 electron between them for every 12 atoms, and less than 0.1 eV below a gap of about 0.6 eV, with 1 hole between them for every 12 atoms."]}, "run_times": {"this_property": ["Our DFT code, r²SCAN single point with Bader charges (24 atoms, 180 k-points, spin-polarised): 4.3 min on 16 vCPUs (Intel Xeon)."]}}